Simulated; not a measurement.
{"formula": "La3Pd4Al7", "space_group": "C2/m", "property": "optical response and colour of a metal", "method": {"name": "r²SCAN", "program": "dft", "known_error": "In our tests on 21 metals, its reflectance near 633 nm missed the measured one by 4 percentage points in the median, but by 19 to 28 in copper, TiN and AuAl₂, and in an earlier test by 38 in VN."}, "notes": ["The spectrum is that of independent particles, without local fields or spin–orbit coupling. The free electrons' damping isn't calculated, but taken as 0.1 eV. The transitions between bands are smeared by 0.1 eV, and their lifetimes, which would smooth peaks and dips, are left out.", "A reflectance is a flat surface's at normal incidence, and the colour is that of its mirror reflection in daylight. They and ε are means over polarisations. The film is free-standing and has that mean ε, and the sunlight is AM1.5G. The sphere is far smaller than the wavelength, and a value for a range is a mean over photon energy.", "r²SCAN misplaces the f levels of La, so the transitions from or to them are unreliable.", "The lowest plasmon is taken as the first energy at which ε₁ rises through zero with an ε₂ under 2, or under 5 if that zero is sharp. The strongest peak of energy loss can lie far higher. Over 8 eV ε₁ often grazes zero, so the plasmon can be many eV wide, and another zero could have counted. Its energy hasn't been tested against measurement."], "values": {"unscreened_plasma_energy_of_free_electrons_eV": 2.88, "least_unscreened_plasma_energy_over_polarisations_eV": 2.05, "polarisation_of_plasmon_and_onset": "in the direction in which the crystal conducts best", "lowest_plasmon_eV": 13.66, "interband_onset_eV": null, "reflectance_percent": {"450 nm": 54, "550 nm": 59, "633 nm": 62, "650 nm": 63}, "permittivity_at_633_nm": {"ε1": -8.1, "ε2": 20}, "interband_ε2": {"0.5 eV": 67, "0.75 eV": 52, "1 eV": 47, "1.25 eV": 41, "1.5 eV": 33, "2 eV": 19, "3 eV": 11, "5 eV": 7.7}, "plasmonic_quality_−ε1/ε2_at_633_nm": 0.4, "colour_CIELAB": {"L*": 81, "a*": 2, "b*": 5, "C*": 5}, "sunlight_absorbed_by_an_opaque_piece_percent": 37, "daylight_through_a_10_nm_film_percent": 26, "width_of_hyperbolic_range_eV": 0.0, "absorption_of_a_small_sphere_in_water_um2_per_um3": {"400 to 700 nm": 18, "700 to 1350 nm": 4.1}, "mean_interband_ε2_from_800_to_2500_nm": 47}, "structure": {"cell": {"a": 15.838, "b": 4.389, "c": 9.645, "beta": 124.09}, "sites": [["La", "2a", 0, 0, 0], ["La", "4i", 0.3067, 0, 0.3066], ["Pd", "4i", 0.1169, 0, 0.8435], ["Pd", "4i", 0.3402, 0, 0.7124], ["Al", "2c", 0, 0, 0.5], ["Al", "4i", 0.1474, 0, 0.4205], ["Al", "4i", 0.3195, 0, 0.9794], ["Al", "4i", 0.4963, 0, 0.7055]], "relaxed_in": "r²SCAN", "starting_structure": "a calculated one from the Alexandria database"}, "ground_state": {"method": "r²SCAN", "program": "dft", "energy_above_hull_meV_per_atom": 48, "magnetic_order": "none"}, "notes_on_the_results": {"notes": ["The free electrons' plasma energy is 2.88 eV (3.8 along b, 2.5 at 3° from a and 2.1 nearly perpendicular to the ab plane). The plasmon is given for light polarised in the direction in which the crystal conducts best. With the transitions between bands, the lowest plasmon lies at 13.66 eV, where that polarisation's ε₁ rises through zero and ε₂, with the free electrons' part, is 0.74.", "For light polarised in the direction in which the crystal conducts best, the ε₂ of the transitions between bands is already over 1 at 0.3 eV, the lowest energy that is looked at, so no onset is given. A clear window, in which it stays under 1 just above the plasmon, is looked for only where the plasmon lies under 5 eV.", "At 633 nm, depending on the polarisation, the reflectance runs from 58 to 66%, a contrast of 8 points.", "The absorption of a small sphere of it in water has no strong, clear peak between 0.5 and 5 eV, but rises to 66 μm² per μm³ by 5 eV. The sphere's plasmon needs ε₁ near −3.5 and a small ε₂.", "From 0.51 eV to 1.29 eV, ε₁ is negative for one polarisation and positive for another, and that is the widest of several such stretches. But to count as hyperbolic it has to be larger in size than ε₂ in both, and no such range is 0.05 eV wide. Within that stretch it comes nearest at 0.80 eV, where ε is −19 + 49i along b and 20 + 48i at 14° from c."]}, "run_times": {"this_property": ["r²SCAN single point with independent-particle optics (14 atoms, 240 k-points, 201 bands, k·p interpolation between the k-points): 81 s on 16 vCPUs (AMD EPYC)."]}}